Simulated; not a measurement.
{"formula": "Sc2MgTiN", "space_group": "P4/mmm", "property": "Bader charges", "method": {"name": "r²SCAN, with Bader's analysis of the density", "program": "our DFT code", "known_error": "In our tests on over 100 crystals, our DFT code's and VASP's mean charges of an element differed by 0.01 e in the median, and by about 0.3 e at most, in perchlorates, where our DFT code's match a calculation with all the electrons."}, "notes": ["A Bader charge is not an oxidation state: in a salt it's usually smaller, and in an alloy it also counts how the atoms share the space.", "Our own script averages the atoms' charges, and gives any maximum of the density on a bond between two like atoms of a non-metal or metalloid to those atoms.", "Electrons between the atoms, as in an electride, count as an atom's unless the density has a maximum there."], "structure": {"cell": {"a": 4.489, "c": 4.215}, "sites": [["Sc", "2e", 0, 0.5, 0.5], ["Mg", "1a", 0, 0, 0], ["Ti", "1c", 0.5, 0.5, 0], ["N", "1d", 0.5, 0.5, 0.5]], "relaxed_in": "r²SCAN", "starting_structure": "a calculated one from the Alexandria database"}, "values": {"mean_charges_e": {"Sc": 1.18, "Mg": 0.36, "Ti": -0.59, "N": -2.12}, "mean_basin_volumes_Å3": {"Sc": 14.1, "Mg": 15.0, "Ti": 27.0, "N": 14.7}}, "ground_state": {"method": "r²SCAN", "program": "our DFT code", "energy_above_hull_meV_per_atom": 62, "magnetic_order": "none"}, "run_times": {"this_property": ["Our DFT code, r²SCAN single point with Bader charges (5 atoms, 1,008 k-points): 19 s on 4 vCPUs (AMD EPYC)."]}}